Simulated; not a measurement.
{"property": "binding energies and charge levels of a defect pair", "host": "β-Ga₂O₃", "formula": "Ga2O3", "space_group": "C2/m", "defect": "Hf on a site of Ga next to Sn on a site of Ga", "symbol": "Hf_Ga–Sn_Ga", "method": "The defects' values and the gaps are calculated by DFT, and not measured. The main ones are the hybrid HSE06's, with PBE0's and r²SCAN's beside them where those were obtained. The program is the DFT code, a plane-wave PAW code, at 420 eV, with one mean-value k-point in each supercell. In every functional the cell is held at r²SCAN's lattice, and the host's sites and the distances between them are r²SCAN's. At each charge r²SCAN relaxed many starts in the small cell (sites, bonds made or broken, spins and random moves), and the best of those in the main cell. HSE06 then relaxed the best few at the charges that might be stable, with further starts where a carrier might settle on one atom. PBE0, whose gap is wider, relaxed HSE06's lowest states again. Charged cells have Kumagai and Oba's correction (Phys. Rev. B 89, 195205), by our own code, with the static permittivity. Band edges are the perfect crystal's in the same functional, a hybrid's from a coarse mesh plus r²SCAN's change to a fine one, and they aren't shifted to the measured gap. As a check of the size, r²SCAN's lowest structures were relaxed again in the large cell. There is no spin–orbit coupling, dispersion term or vibrational energy. Each run's spin is collinear and fixed. Open shells with no net spin were tried only on dangling bonds in a covalent crystal, or where some moments had turned over by themselves. Holes on separate anions were mostly tried only with parallel spins, so their net spin is undecided.", "known_error": "Against 60 measured levels of pairs, most of them in Si and none a deep one in an oxide, this method's HSE06 missed by 0.09 eV on average and by at most 0.42, so close levels or spins may be in the wrong order, and 14 of the 60 came out metastable or at or beyond a band's edge. Against 18 measured binding energies HSE06 missed by 0.21 eV on average and by at most 0.74, nearly always binding too strongly. Other functionals' values weren't checked against measurements. Levels in wide-gap oxides and nitrides are probably less sure, since they move with the share of exact exchange. The large cell moved about 95% of r²SCAN's levels and bindings by 0.09 eV or less, though it tends to move a layered host's further. Searching 61 defects again, with three times the random moves, found a lower state in HSE06 for 5 of them, by 0.2 to 0.5 eV, and at 7 of 183 stable charges.", "definitions": "The two parts are nearest neighbours of their kinds of site, and an interstitial lies beside its partner or on an atom beside it. A binding energy is the separate parts' energy less the pair's, so it's positive where they attract. At a fixed charge the parts share it in the cheapest way that their counted states allow, which may leave a hole (h⁺) or an electron (e⁻) to the crystal. At a given Fermi level each has its own stable charge, and electrons come and go at that level. A neutral defect is the lowest of its neutral state and its charged ones with their carriers given to the crystal, at the band's edge or self-trapped. Each charge has the lowest sites, shape and spin that were found for it, so a level may join states on unlike sites. Levels are thermodynamic. Stable charges, structures and unlabelled values are HSE06's. A level at or just beyond an edge is of a localised state, and may lie inside the real gap, above all where HSE06's is too narrow. Another functional's values are for the same charges, from its own valence band, and may lie outside its own gap. They're left out where no such state was obtained in it, or its lowest isn't counted. A state isn't counted if a carrier has over 30% of its weight spread on the far half of the atoms, so shallow, hydrogen-like levels are missing, and such a donor or acceptor shows as charged across the gap. Nor is one in which the host breaks down at an extreme charge, by joining its anions with more holes than the parts bring or by further atoms leaving their sites, though most that have a milder charge's shape do count, as do most pairs with v_O at +2. Such states weren't searched in full. A state's energy is its cell's less the perfect cell's, with its electrons exchanged at the valence band's top and no reservoir for its atoms. Its nearest atoms are in Å from its middle. An atom's moment is the spin in its share of the cell, which can be a neighbour's dangling bond's. A small v is a vacancy.", "band_gap_eV": {"HSE06": 4.18, "PBE0": 4.9, "r2SCAN": 3.03}, "binding_energies": {"at_fixed_charge": [{"reaction": "Hf_Ga(+1) + Sn_Ga(+1) → Hf_Ga–Sn_Ga(+2)", "binding_eV": {"HSE06": -0.43, "PBE0": -0.43, "r2SCAN": -0.42, "r2SCAN_in_the_large_cell": -0.38}}], "by_fermi_level_in_HSE06": [{"fermi_level": "the host's own trapped hole's", "reaction": "Hf_Ga(+1) + Sn_Ga(+1) → Hf_Ga–Sn_Ga(+2)", "binding_eV": {"HSE06": -0.43}}, {"fermi_level": "mid-gap", "reaction": "Hf_Ga(+1) + Sn_Ga(+1) → Hf_Ga–Sn_Ga(+2)", "binding_eV": {"HSE06": -0.43}}, {"fermi_level": "the conduction band's bottom", "reaction": "Hf_Ga(+1) + Sn_Ga(+1) → Hf_Ga–Sn_Ga(+2)", "binding_eV": {"HSE06": -0.43}}], "between_neutral_defects_in_HSE06": {"binding_eV": {"HSE06": -0.43}, "with_their_carriers_in_the_crystal": ["Hf_Ga–Sn_Ga(+2)", "Hf_Ga(+1)", "Sn_Ga(+1)"]}}, "stable_charges_in_HSE06": [2], "charge_transition_levels": [], "levels_at_or_just_beyond_an_edge_in_HSE06": [{"transition": "(+2/0)", "above_valence_band_eV": {"HSE06": 4.31, "PBE0": 4.7, "r2SCAN": 3.43, "r2SCAN_in_the_large_cell": 3.44}, "below_conduction_band_in_HSE06_eV": -0.12, "below_conduction_band_in_PBE0_eV": 0.2}], "parts_alone": {"Hf_Ga": {"stable_charges_in_HSE06": [1], "charge_transition_levels": []}, "Sn_Ga": {"stable_charges_in_HSE06": [1], "charge_transition_levels": []}}, "states": [{"method": "HSE06", "charge": 2, "stable_for_fermi_levels_eV": [0.0, 4.18], "net_spin_μB": 0, "structure": "One Hf lies on a 6-fold site of Ga, with 6 O at 1.99 to 2.19 Å. One Sn lies on a 6-fold site of Ga, with 6 O at 2.00 to 2.11 Å. Those two atoms are 3.26 Å apart.", "energy_eV": {"HSE06": -14191.637}, "of_which_Kumagai_Oba_correction_eV": 1.08, "nearest_atoms": ["Hf -0.91 -0.78 -1.10", "Sn 0.91 0.78 1.10", "O -0.51 -2.37 -2.23", "O -2.90 -0.75 -1.36", "O 2.88 0.76 1.45", "O 0.53 2.36 2.28", "O 0.55 -0.82 2.27", "O -0.53 0.86 -2.21", "O -1.06 0.77 0.44", "O 1.03 2.29 -0.35", "O 1.10 -0.75 -0.34", "O -1.00 -2.28 0.43"], "next_state_found": {"method": "HSE06", "higher_by_eV": {"HSE06": 0.07}, "net_spin_μB": 0, "structure": "One Hf lies on a 6-fold site of Ga, with 6 O at 1.98 to 2.21 Å. One Sn lies on a 6-fold site of Ga, with 6 O at 2.00 to 2.12 Å. Those two atoms are 3.20 Å apart."}}, {"method": "HSE06", "charge": 0, "stable_for_fermi_levels_eV": null, "net_spin_μB": 0, "structure": "One Sn lies on a 6-fold site of Ga, with 5 O at 2.08 to 2.57 Å. One Hf lies on a 6-fold site of Ga, with 6 O at 1.94 to 2.24 Å. Those two atoms are 2.99 Å apart.", "energy_eV": {"HSE06": -14183.022}, "of_which_Kumagai_Oba_correction_eV": 0}], "search": {"charges_tried": [-2, -1, 0, 1, 2], "r2SCAN_relaxations_in_the_small_cell": 347, "r2SCAN_relaxations_in_the_main_cell": 25, "HSE06_relaxations": 5}, "host_crystal": {"lattice": "relaxed in r²SCAN", "primitive_cell_Å": ["0.0000 3.0389 0.0000", "-1.3883 0.0000 5.6397", "6.1273 -1.5195 0.0024"], "atoms_Å": ["Ga 0.7000 0.0000 1.6630", "Ga 4.0390 1.5195 3.9792", "Ga 3.9246 0.0000 1.0480", "Ga 0.8144 1.5195 4.5941", "O 1.1667 0.0000 3.4363", "O 3.5723 1.5195 2.2059", "O 2.0360 0.0000 0.3591", "O 2.7030 1.5195 5.2830", "O 5.0319 0.0000 4.2674", "O -0.2929 1.5195 1.3748"], "static_permittivity_in_r2SCAN_xx_yy_zz": [10.2, 10.4, 12.2], "supercells": {"small": {"atoms": 80, "nearest_image_Å": 9.5}, "main": {"atoms": 170, "nearest_image_Å": 12.6, "matrix": [[-2, -2, -1], [-4, 1, 0], [1, -1, -2]], "k_point": [0.23, -0.188, -0.083]}, "large": {"atoms": 340, "nearest_image_Å": 16.3}}}, "notes_on_the_results": {"notes_with_values_in_HSE06_unless_they_name_another_method": ["In HSE06 the host traps a hole by itself, 0.24 eV from the band's edge, so a further one that a defect holds no more than 0.05 eV deeper isn't counted."]}, "run_times": ["search of many r²SCAN relaxations, four at a time, in the small cell, 9 runs (80 atoms): 839 to 1,849 s each on 16 vCPUs (AMD EPYC).", "r²SCAN relaxation, in the main cell, 26 runs: 52 to 434 s each on 8 vCPUs (AMD EPYC, Intel Xeon).", "HSE06 band edges, in the primitive cell (10 atoms): 16 s on 32 vCPUs (AMD EPYC).", "r²SCAN band edges, in the primitive cell, 2 runs (10 atoms): 4 to 44 s each on 32 vCPUs (AMD EPYC).", "HSE06 relaxation, in the main cell, 6 runs: 7 to 18 s each on one H100.", "r²SCAN relaxation, in the large cell: 58 s on 32 vCPUs (AMD EPYC).", "r²SCAN relaxation, in the large cell, 2 runs: 6 to 7 s each on one H100.", "PBE0 relaxation, in the main cell, 3 runs: 6 to 7 s each on one H100.", "PBE0 band edges, in the primitive cell (10 atoms): 13 s on 32 vCPUs (AMD EPYC)."]}